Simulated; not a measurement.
{"formula": "SnGe2O4", "space_group": "P4_2/mbc", "property": "spin–orbit splittings at the band edges", "method": {"name": "r²SCAN with spin–orbit coupling", "program": "dft", "known_error": "In our tests on 11 semiconductors with no atom heavier than tellurium, r²SCAN's split-off energies were typically 5% under the measured ones (in Carrier and Wei, arXiv:cond-mat/0403409), while its gaps are usually too narrow, and its spin splittings have had only one test against measurement (Sakano et al., arXiv:1205.3005)."}, "notes": ["The bands, and so the gap, were made self-consistent with spin–orbit coupling, with no atom moved.", "The crystal has an inversion, which with time reversal keeps every level twofold, so no band's spins are split.", "The remaining notes are on the crystal's structure and ground state.", "The gap in r²SCAN is typically 20 to 30% too narrow, by our tests."], "structure": {"cell": {"a": 8.339, "c": 6.073}, "sites": [["Sn", "4d", 0, 0.5, 0.25], ["Ge", "8h", 0.1585, 0.1711, 0], ["O", "8g", 0.3236, 0.8236, 0.25], ["O", "8h", 0.1082, 0.6269, 0]], "relaxed_in": "r²SCAN", "starting_structure": "a guess, made by putting other elements into another crystal's structure, and relaxing or resizing it with learned potentials"}, "values": {"r²SCAN_gap_without_the_coupling_eV": 2.03, "r²SCAN_gap_with_the_coupling_eV": 2.04, "valence_top_at": "M", "conduction_bottom_at": "Γ", "valence_spin_splitting_meV": 0, "valence_spin_splitting_coefficient_α_eV_Å": 0, "conduction_spin_splitting_meV": 0, "conduction_spin_splitting_coefficient_α_eV_Å": 0}, "ground_state": {"method": "r²SCAN", "program": "dft", "energy_above_hull_meV_per_atom": 142, "magnetic_order": "none"}, "notes_on_the_results": {"notes": ["Without the coupling, neither edge is a threefold level that lies clear of the other bands, so no split-off energy is given."]}, "run_times": {"this_property": ["r²SCAN+SOC single point with band energies (28 atoms, 24 k-points, with a search for the band edges over many further k-points): 26 s on 16 vCPUs (AMD EPYC)."]}}